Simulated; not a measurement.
{"formula": "ZnO", "space_group": "P6_3mc", "property": "core-level shift in X-ray photoemission", "of": {"line": "Zn 2p", "reference": "zinc, in space group 194"}, "method": {"name": "r²SCAN without spin–orbit coupling, with a core electron taken out of one atom in a supercell of 72 atoms, and the valence electrons relaxed (ΔSCF). Our own script subtracts the reference crystal's result", "program": "VASP 6.6.1, with our DFT code and pydefect 0.10.1 for a charged supercell's images", "known_error": "In our tests on 16 lines of oxides with a gap, 11 shifts were 0.4 to 1.5 eV above the measured ones, by 1.1 on average, and the others, which were Ti's and those of the narrow-gap Bi₂O₂Se, were up to 0.8 below them."}, "notes": ["The hole leaves the supercell charged. The screening part includes a correction of +0.49 eV for its periodic images, with the electrons' permittivity of 4.4 that our DFT code gives in r²SCAN.", "Counted from the valence band's top, as the known error's measurements of such crystals are too, a shift tells as much of that top as of the atom's charge. Counted from the Fermi level, as most spectra are, the line would lie higher by up to that top's real distance from the conduction band. The top is r²SCAN's, whose error differs between kinds of state, so a small shift between two crystals with unlike tops may be the functional's.", "A positive shift is a higher binding energy than the reference's. The initial-state part is from the level's depth in the ground state, and the screening part is positive where the hole is screened less well than in the reference. Satellites, vibrations and surfaces are left out.", "The level's depth is from the crystal's own cell, and the screening part from two runs of the supercell with the same settings, with the hole and without. There the hole's atom is a species of its own, and the others may have softer PAW files.", "The reference was calculated at its measured structure.", "The remaining notes are on the crystal's structure and ground state.", "The gap of an oxide of Zn, Cd, In or tetravalent Sn in r²SCAN is often half the real one."], "structure": {"cell": {"a": 3.235, "c": 5.212}, "sites": [["Zn", "2b", "1/3", "2/3", 0], ["O", "2b", "1/3", "2/3", 0.3795]], "relaxed_in": "r²SCAN", "starting_structure": "a measured one from the Crystallography Open Database"}, "values": {"binding_energy_from_the_valence_band_top_eV": 1019.92, "binding_energy_shift_eV": -1.88, "initial_state_part_eV": -3.92, "screening_part_eV": 2.05, "counted_from": "the valence band's top", "reference_counted_from": "the Fermi level"}, "ground_state": {"method": "r²SCAN", "program": "our DFT code", "energy_above_hull_meV_per_atom": 0, "magnetic_order": "none"}, "run_times": {"this_property": ["Our DFT code, r²SCAN DFPT permittivity and Born charges with their ground state (4 atoms, 486 k-points, 1,764-point k-mesh for the density and further k-points of its own for the field's response): 51 s on 4 vCPUs (AMD EPYC).", "pydefect, image-charge correction: 2 s on 4 vCPUs (AMD EPYC).", "Its runs, timed or not, include those on its reference."]}}